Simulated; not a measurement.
{"material": "Fm-3m ZrO₂(110) on Fm-3m Cu(110)", "what": "A dielectric film's permittivity, and the inverse capacitance of its ideal interface, calculated in r²SCAN+rVV10", "check_against_measurements": "The interface capacitance from this method failed its check against measurements, so it is only an ideal, abrupt interface's and shouldn't be taken for a real device's. On six measured capacitors it did worse than guessing, being about 60 m²/F too low for two of amorphous Al₂O₃, for which sapphire stood in, and from 7 too low to 9 too high for the others. The permittivities were far better than guessing, but also missed the bars that were set beforehand: the static one through a few crystals with soft modes, and the electronic one narrowly.", "cell": {"method": "Both lattices are from r²SCAN+rVV10 in VASP, and the electrode is strained to fit the film. This is the pair's smallest fit, whose faces needn't be those that would grow. The learned potential PET-MAD, with D3's dispersion, relaxed 32 placings and chose the endings and how the two lie. r²SCAN+rVV10 in our DFT code then relaxed the stack to 0.01 eV/Å, within any symmetry that it nearly had, and with the electrode's last 3 Å held where that potential left it. The DFT runs have no spin. It wasn't searched for unstable modes, and nothing tests whether the two would react.", "film": {"bulk_lattice_lengths_A": [5.081, 5.081, 5.081], "atoms": 36, "thickness_between_outer_atoms_A": 19.8, "plane_at_the_interface_before_relaxing": "1 Zr and 2 O"}, "electrode": {"bulk_lattice_lengths_A": [3.569, 3.569, 3.569], "atoms": 16, "thickness_between_outer_atoms_A": 8.5, "plane_at_the_interface_before_relaxing": "2 Cu", "strain_in_the_plane": "+0.7% and +0.7%"}, "shortest_distance_across": "1.98 Å, from the electrode's Cu to the film's O"}, "definitions": "The permittivity is along the film's normal. For a film of thickness t, 1/C per area is t/(ε ε₀) plus this one interface's inverse capacitance, and a capacitor's other interface adds its own. t counts from where the film would begin if all its atoms had the density of its middle, and each Å by which that plane is moved into the film adds 11.29/ε m²/F. A negative value only means that the film acts thinner than t. The added oxide thickness is the same quantity in Å of SiO₂. The electrode's imperfect screening is included. A small part of that, the Fermi level's rise within its bands, was worked out from its levels outside the program. Here t counts from 1.05 Å above the electrode's highest atom. Our DFT code's own output counts t from the input's dielectric_boundary, midway between the two sides, and lacks that small part, so it prints another value.", "with_relaxed_ions": {"method": "r²SCAN+rVV10, on 7×5 k-points with 0.15 eV of Gaussian smearing. A charged sheet over the film draws in 3×10¹² electrons per cm², and the values come from a straight line through the potential's change in the film. The ions relax in its field, at 0 K, with the film free along its normal and in shear but clamped in its plane. Constant forces cancel those that the first relaxation left.", "program": "Our DFT code (PAW, 500 eV)", "known_error": "The permittivity was a median of 4% from measurements at room temperature, on 39 crystals, but four of the five measured above 30 came out 18 to 110% too high. The inverse capacitance failed its check, and in trials on about 40 stacks a thicker film, a tighter relaxation or an electrode's finer k-mesh moved it by up to 0.8 m²/F, but for one that then fell into another structure.", "warnings": ["Some of these results are doubtful; see the notes after them."], "errors_from_the_lines_bend_and_any_leak_alone": {"permittivity": 0.9, "inverse_capacitance_m2_per_F": 0.09}, "static_permittivity": 36.5, "inverse_interface_capacitance_m2_per_F": 1.3, "added_oxide_thickness_A": 0.4, "notes_on_the_results": {"warnings": ["The gate stack's results may be inaccurate because the permittivity varies by 2.6% near the middle of the film. Use a thicker film of one material.", "So high a permittivity rests on a soft mode, and is very sensitive to the lattice and the temperature."]}}, "with_frozen_ions": {"method": "r²SCAN+rVV10, on 7×5 k-points with 0.15 eV of Gaussian smearing. A charged sheet over the film draws in 3×10¹² electrons per cm², and the values come from a straight line through the potential's change in the film. The ions are frozen.", "program": "Our DFT code (PAW, 500 eV)", "known_error": "The permittivity was 5% too high on average, against 36 measured crystals. This inverse capacitance wasn't compared with measurements. A k-mesh twice as fine moved it by up to 0.3 m²/F on ten electrodes. VASP repeated it within 0.5 on five of the six stacks that had a value in both codes.", "errors_from_the_lines_bend_and_any_leak_alone": {"permittivity": 0.01, "inverse_capacitance_m2_per_F": 0.06}, "electronic_permittivity": 5.33, "inverse_interface_capacitance_m2_per_F": -0.4, "added_oxide_thickness_A": -0.2}, "bulk_crystal": {"method": "The dielectric response of the film's bulk crystal in r²SCAN+rVV10, along the film's normal, at 0 K and in a fixed cell", "program": "our DFT code", "known_error": "Against measurements, the electronic value was 5% too high on average (41 crystals). The static one was a median of 5% off (43), but up to 60% too high where a mode is soft, and over three times too high in rutile.", "pressure_at_this_lattice_GPa": -0.4, "static_permittivity": 37.8, "electronic_permittivity": 5.33}, "structure": {"about": "As relaxed above. The first 36 atoms are the film's.", "cell_in_the_plane_A": [[3.593, 0.0], [0.0, 5.081]], "symbols": "Zr O O Zr O O Zr O O Zr O O Zr O O Zr O O Zr O O Zr O O Zr O O Zr O O Zr O O Zr O O Cu Cu Cu Cu Cu Cu Cu Cu Cu Cu Cu Cu Cu Cu Cu Cu", "positions_A": "1.79 2.56 36.03; 0.00 3.78 36.29; 3.59 1.33 36.29; 0.00 5.10 34.66; 1.79 1.28 34.47; 1.79 3.84 34.47; 1.79 2.56 32.58; 0.00 3.82 32.67; 0.00 1.29 32.67; 0.00 0.02 30.93; 1.79 1.29 30.87; 1.79 3.83 30.87; 1.79 2.56 29.04; 0.00 3.83 29.08; 0.00 1.29 29.08; 0.00 0.02 27.30; 1.79 1.29 27.28; 1.79 3.83 27.28; 1.79 2.56 25.47; 0.00 3.83 25.49; 0.00 1.29 25.49; 0.00 0.02 23.71; 1.79 1.29 23.69; 1.79 3.83 23.69; 1.79 2.56 21.87; 0.00 3.83 21.90; 0.00 1.29 21.90; 0.00 0.02 20.15; 1.79 1.29 20.10; 1.79 3.83 20.10; 1.79 2.56 18.22; 3.59 3.82 18.31; 3.59 1.29 18.31; 3.59 5.10 16.65; 1.79 1.27 16.52; 1.79 3.85 16.52; 3.59 0.02 6.00; 1.79 3.83 7.12; 3.59 0.02 8.42; 1.79 3.83 9.66; 3.59 0.02 10.90; 1.79 3.83 12.14; 3.59 0.02 13.43; 1.79 3.81 14.54; 3.59 2.56 6.00; 1.79 1.29 7.12; 3.59 2.56 8.42; 1.79 1.29 9.66; 3.59 2.56 10.88; 1.79 1.29 12.14; 3.59 2.56 13.37; 1.79 1.31 14.54"}, "run_times": ["structure search with the learned potential PET-MAD and D3 (52 atoms): 116 s on 16 vCPUs (AMD EPYC).", "r²SCAN+rVV10 relaxation of the stack in our DFT code (52 atoms): 92 s on 16 vCPUs (AMD EPYC).", "r²SCAN+rVV10 gating of the stack with frozen ions in our DFT code (52 atoms): 123 s on 16 vCPUs (AMD EPYC).", "r²SCAN+rVV10 gating of the stack with relaxed ions in our DFT code (52 atoms): 298 s on 16 vCPUs (AMD EPYC).", "r²SCAN+rVV10 dielectric response of the bulk crystal in our DFT code (3 atoms): 14 s on 16 vCPUs (AMD EPYC)."]}